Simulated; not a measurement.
{"material": "amorphous B₆₄Zn₃₆ oxide", "family": "silicate glasses and oxynitrides", "design": {"base": "B", "second": "Zn", "second_percent": 36, "third": null, "third_percent": 0, "fourth": null, "fourth_percent": 0, "nitrogen": 0}, "nominal_atomic_percent": {"B": 27.59, "O": 56.9, "Zn": 15.52}, "method": "One cell of this glass, which learned potentials quenched from the melt and DFT then relaxed. One cell's values scatter about the glass's. Springs kept the hot anions from pairing. So fast a quench leaves more disorder than a real glass has, and the composition may really crystallise or unmix. VASP then calculated the cells in r²SCAN+rVV10 at one k-point, without spin. A cell counts as relaxed if no force is over 0.15 eV/Å. A learned potential proposes how the ions follow a strain or a field, and directions in which it slides are pinned. That can leave one cell's modulus a fifth too high. The moduli are Voigt's averages, an upper bound. Neighbours are counted within 1.32 times the cation's usual distance to its three nearest anions, and their means are over the cations. The mean bond length averages each kind of bond's median. The formation energy is from the elements' crystals and molecules, whose runs had their own cutoff and k-meshes, with no correction. The electrons' responses are plain r²SCAN's. The spectrum is of independent electrons on a finer mesh, with the empty bands raised by HSE06's shift. Tauc's line is fitted where α is 30,000 to 200,000 per cm, and no gap is given where it ends well below the cells' lowest transitions. The index is at 633 nm, from ε∞ in a finite field, with that spectrum's dispersion.", "check_against_measurements": {"summary": "Against measurements on dense films and bulk glasses of oxides and oxynitrides, this method's mean error, and its root-mean-square error in a change, were: density 1% low and 5% (45 cases); Young's modulus 18% low and 21% (29 cases); index 1% high and 3% (34 cases); dielectric constant κ 3% low and 37% (76 cases); Tauc gap 13% low and 23% (31 cases, and 1 with no value). Over amorphous materials of all sorts, they were 1% high and 2% for 50 bond lengths, and 1% high and 13% for 53 coordination numbers. No formation energy or thermal conductivity was compared.", "properties": {"density": {"bar": "met", "least_change_taken_as_resolved": "12%"}, "Young's modulus": {"bar": "missed, with an error in a change of 21% (23% among films), against a bar of 11% and 64% for predicting no change", "least_change_taken_as_resolved": "26%"}, "refractive index": {"bar": "missed, with an error in a change of 4.1% among films, against a bar of 3.5% and 19% for predicting no change", "least_change_taken_as_resolved": "7%"}, "dielectric constant κ": {"bar": "missed, with an error in a change of 37% (45% among films), against a bar of 15% and 90% for predicting no change", "least_change_taken_as_resolved": "57%"}, "Tauc gap": {"bar": "missed, with an error in a change of 23%, against a bar of 9% and 39% for predicting no change", "least_change_taken_as_resolved": "26%"}, "mean bond length": {"bar": "missed, with an error in a change of 2.7% among films, against a bar of 2% and 22% for predicting no change", "least_change_taken_as_resolved": "4%"}, "mean coordination number": {"bar": "missed, with an error in a change of 13% (15% among films), against a bar of 10% and 69% for predicting no change", "least_change_taken_as_resolved": "17%"}}}, "atoms_in_the_cell": {"B": 28, "O": 58, "Zn": 16}, "density_g_per_cm3": 3.412, "youngs_modulus_gpa": 66.534, "mean_coordination": 3.636, "mean_bond_length_angstrom": 1.657, "formation_energy_ev_per_atom": -2.233, "bulk_modulus_gpa": 60.22, "shear_modulus_gpa": 25.281, "failures": [], "structure_from_the_learned_potential": {"cubic_cell_side_angstrom": 10.311, "positions_angstrom": {"B": [[5.898, 9.862, 7.02], [7.685, 0.764, 9.704], [0.098, 1.895, 2.282], [3.417, 6.07, 0.094], [5.662, 4.666, 7.023], [9.003, 7.578, 2.555], [0.693, 8.4, 1.746], [2.137, 3.518, 7.165], [9.017, 2.815, 8.857], [5.102, 6.451, 3.369], [4.267, 3.469, 3.544], [0.313, 0.171, 7.023], [4.2, 2.553, 1.184], [5.918, 5.87, 1.087], [3.028, 5.645, 4.104], [2.647, 9.165, 0.622], [2.92, 7.493, 5.965], [6.566, 6.361, 5.385], [8.667, 2.712, 3.701], [7.321, 9.278, 3.06], [8.943, 6.688, 5.742], [0.71, 2.315, 10.306], [3.126, 9.867, 5.467], [7.787, 6.223, 9.709], [2.456, 1.198, 7.383], [2.245, 6.881, 8.332], [9.363, 4.94, 2.502], [3.034, 2.662, 9.317]], "O": [[9.214, 1.715, 2.951], [3.356, 1.439, 8.514], [3.779, 6.449, 3.177], [5.424, 0.457, 6.068], [4.273, 2.99, 10.142], [1.141, 4.192, 6.617], [5.016, 2.453, 4.054], [10.279, 2.979, 9.373], [0.264, 0.364, 5.636], [5.147, 9.026, 7.802], [3.081, 0.442, 4.434], [4.766, 5.998, 0.377], [2.351, 5.527, 0.663], [2.624, 2.36, 6.401], [3.975, 8.971, 0.458], [0.094, 7.915, 0.626], [7.267, 9.874, 7.058], [3.913, 3.527, 2.167], [0.074, 1.554, 0.953], [1.965, 9.549, 9.806], [6.311, 0.641, 9.716], [1.072, 1.073, 7.761], [7.21, 7.314, 9.069], [6.436, 5.042, 5.866], [2.047, 2.439, 0.049], [8.516, 10.038, 9.851], [9.997, 9.469, 7.672], [6.008, 6.013, 2.438], [7.856, 8.26, 2.285], [7.637, 7.137, 5.738], [3.289, 6.876, 9.253], [8.765, 3.478, 7.734], [5.719, 3.276, 7.235], [1.723, 5.313, 3.625], [10.191, 8.329, 2.885], [8.795, 4.053, 3.424], [7.991, 9.677, 4.171], [8.989, 6.25, 2.739], [1.192, 2.364, 2.949], [9.009, 5.783, 9.377], [10.209, 4.598, 1.521], [8.007, 2.094, 9.451], [9.231, 5.37, 5.97], [5.067, 5.548, 7.755], [2.668, 3.707, 8.396], [7.082, 5.593, 0.419], [3.822, 4.401, 4.406], [1.068, 6.332, 8.539], [10.013, 7.46, 5.503], [7.976, 2.385, 4.837], [3.316, 8.548, 5.195], [2.575, 7.713, 7.273], [5.643, 6.883, 4.572], [4.44, 1.302, 1.534], [2.859, 10.273, 6.753], [2.795, 6.254, 5.459], [6.127, 9.824, 2.678], [1.939, 8.942, 1.806]], "Zn": [[5.461, 10.04, 0.848], [10.078, 5.02, 7.857], [0.406, 5.999, 0.132], [0.794, 5.574, 5.238], [5.708, 2.345, 8.944], [8.206, 8.745, 8.257], [9.803, 9.177, 4.714], [1.521, 1.632, 4.699], [4.635, 2.263, 5.947], [4.681, 0.638, 3.373], [0.081, 9.549, 9.659], [7.359, 0.67, 5.412], [1.854, 4.215, 2.059], [8.008, 3.841, 6.041], [3.476, 9.535, 8.603], [5.305, 7.204, 8.604]]}}, "structure_relaxed_by_dft": {"cubic_cell_side_angstrom": 10.348, "positions_angstrom": {"B": [[5.915, 9.905, 7.045], [7.723, 0.755, 9.731], [0.109, 1.913, 2.305], [3.432, 6.088, 0.089], [5.682, 4.672, 7.071], [9.043, 7.603, 2.57], [0.704, 8.424, 1.761], [2.144, 3.535, 7.194], [9.054, 2.827, 8.876], [5.118, 6.473, 3.38], [4.279, 3.476, 3.553], [0.312, 0.164, 7.048], [4.213, 2.553, 1.191], [5.938, 5.903, 1.086], [3.035, 5.671, 4.115], [2.657, 9.202, 0.618], [2.928, 7.52, 5.983], [6.589, 6.374, 5.416], [8.706, 2.726, 3.724], [7.346, 9.308, 3.082], [8.978, 6.714, 5.753], [0.712, 2.335, 0.002], [3.14, 9.906, 5.495], [7.814, 6.258, 9.735], [2.456, 1.201, 7.414], [2.251, 6.909, 8.36], [9.402, 4.957, 2.504], [3.044, 2.675, 9.357]], "O": [[9.265, 1.724, 2.985], [3.361, 1.445, 8.548], [3.794, 6.473, 3.187], [5.44, 0.465, 6.088], [4.289, 2.987, 10.181], [1.146, 4.213, 6.646], [5.027, 2.46, 4.071], [10.316, 2.985, 9.404], [0.271, 0.359, 5.655], [5.164, 9.058, 7.82], [3.096, 0.45, 4.461], [4.78, 6.025, 0.381], [2.364, 5.535, 0.653], [2.627, 2.369, 6.427], [3.988, 9.022, 0.435], [0.1, 7.932, 0.64], [7.288, 9.942, 7.1], [3.927, 3.531, 2.173], [0.074, 1.588, 0.972], [1.966, 9.579, 9.836], [6.341, 0.641, 9.763], [1.072, 1.068, 7.788], [7.234, 7.35, 9.09], [6.464, 5.062, 5.921], [2.053, 2.456, 0.052], [8.557, 10.065, 9.888], [10.028, 9.494, 7.693], [6.031, 6.054, 2.439], [7.892, 8.288, 2.314], [7.666, 7.156, 5.748], [3.299, 6.9, 9.283], [8.801, 3.521, 7.768], [5.725, 3.275, 7.27], [1.726, 5.349, 3.629], [10.236, 8.359, 2.899], [8.83, 4.066, 3.426], [8.013, 9.713, 4.198], [9.041, 6.271, 2.741], [1.203, 2.386, 2.977], [9.041, 5.82, 9.405], [10.251, 4.61, 1.52], [8.044, 2.081, 9.441], [9.267, 5.391, 5.977], [5.097, 5.555, 7.815], [2.677, 3.717, 8.428], [7.102, 5.633, 0.409], [3.821, 4.414, 4.41], [1.072, 6.356, 8.572], [10.05, 7.486, 5.514], [8.013, 2.403, 4.865], [3.325, 8.584, 5.22], [2.583, 7.731, 7.295], [5.661, 6.872, 4.593], [4.454, 1.299, 1.547], [2.872, 10.312, 6.786], [2.81, 6.277, 5.474], [6.148, 9.851, 2.694], [1.95, 8.979, 1.808]], "Zn": [[5.486, 10.073, 0.86], [10.113, 5.06, 7.881], [0.409, 6.016, 0.129], [0.8, 5.579, 5.253], [5.718, 2.332, 8.973], [8.225, 8.781, 8.274], [9.832, 9.211, 4.735], [1.534, 1.645, 4.724], [4.644, 2.272, 5.966], [4.702, 0.63, 3.392], [0.081, 9.545, 9.678], [7.39, 0.682, 5.428], [1.869, 4.242, 2.069], [8.042, 3.859, 6.07], [3.506, 9.605, 8.648], [5.318, 7.238, 8.622]]}}, "run_times": ["melt and quench on the learned potential PET-MAD-S 1.6 (with VASP's single points, to correct its pressure), 4 runs (102 atoms): 2,417 to 5,220 s each on 16 vCPUs (AMD EPYC, Intel Xeon).", "r²SCAN+rVV10 relaxation in VASP, 6 runs (100 to 102 atoms): 446 to 4,279 s each on 16 vCPUs (AMD EPYC).", "r²SCAN response to a field in VASP, 4 runs (100 to 102 atoms): 914 to 3,742 s each on 16 vCPUs (AMD EPYC, Intel Xeon).", "r²SCAN+rVV10 force constants in VASP, 4 runs (100 to 102 atoms): 851 to 1,162 s each on 16 vCPUs (AMD EPYC, Intel Xeon).", "r²SCAN+rVV10 elastic constants in VASP, 5 runs (100 to 102 atoms): 1,306 to 2,323 s each on 16 vCPUs (AMD EPYC, Intel Xeon).", "HSE06 levels in VASP, 4 runs (100 to 102 atoms): 160 to 219 s each on 16 vCPUs (AMD EPYC).", "r²SCAN optical spectrum in VASP, 4 runs (100 to 102 atoms): 595 to 1,850 s each on 16 vCPUs (AMD EPYC).", "melt and quench on the learned potential PET-MAD-S 1.6 (with VASP's single points, to correct its pressure), 2 runs (100 atoms): 7,097 to 7,144 s each on 4 vCPUs (AMD EPYC).", "r²SCAN+rVV10 elastic constants in VASP, with no result: 1,970 s on 16 vCPUs (AMD EPYC)."]}